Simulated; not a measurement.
{"formula": "AuH3SBr3", "space_group": "Pc", "property": "Bader charges", "method": {"name": "r²SCAN+rVV10, with Bader's analysis of the density", "program": "our DFT code", "known_error": "In our tests on over 100 crystals, our DFT code's and VASP's mean charges of an element differed by 0.01 e in the median, and by about 0.3 e at most, in perchlorates, where our DFT code's match a calculation with all the electrons."}, "notes": ["Sites are numbered by element in the order of the structure's list, and are given only where an element's atoms differ by 0.05 e or more.", "A Bader charge is not an oxidation state: in a salt it's usually smaller, and in an alloy it also counts how the atoms share the space.", "Our own script averages the atoms' charges, and gives any maximum of the density on a bond between two like atoms of a non-metal or metalloid to those atoms.", "Electrons between the atoms, as in an electride, count as an atom's unless the density has a maximum there.", "The values leave out spin–orbit coupling."], "caution": "The crystal's structure or ground state is in some doubt; see the notes after the results.", "structure": {"cell": {"a": 5.255, "b": 7.707, "c": 8.046, "beta": 94.18}, "sites": [["Au", "2a", 0, 0.2499, 0], ["H", "2a", 0.3132, 0.1522, 0.4209], ["H", "2a", 0.3256, 0.3573, 0.5784], ["H", "2a", 0.5833, 0.162, 0.6117], ["S", "2a", 0.4967, 0.2681, 0.4844], ["Br", "2a", 0.0251, 0.492, 0.2016], ["Br", "2a", 0.4998, 0.2448, 0.9981], ["Br", "2a", 0.9736, -0.0076, 0.2989]], "relaxed_in": "r²SCAN+rVV10", "starting_structure": "a calculated one from the Alexandria database"}, "values": {"mean_charges_e": {"Au": 0.41, "H": 0.17, "S": 0.22, "Br": -0.37}, "charges_of_unlike_sites_e": {"H1": 0.17, "H2": 0.19, "H3": 0.13}, "mean_basin_volumes_Å3": {"Au": 21.1, "H": 5.2, "S": 24.6, "Br": 33.7}}, "ground_state": {"method": "r²SCAN+rVV10", "program": "our DFT code", "energy_above_hull_meV_per_atom": 0, "magnetic_order": "none"}, "notes_on_the_results": {"notes": ["The remaining notes are on the crystal's structure and ground state.", "The crystal's relaxation moved far from the starting structure."]}, "run_times": {"this_property": ["Our DFT code, r²SCAN+rVV10 single point with Bader charges (16 atoms, 300 k-points): 37 s on 16 vCPUs (Intel Xeon)."]}}